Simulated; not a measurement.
{"property": "binding energies and charge levels of a defect pair", "host": "In₀.₅Ga₀.₅As, with In and Ga in alternate (001) planes (the real alloy is mostly random)", "formula": "InGaAs2", "space_group": "P-4m2", "defect": "Sn on a site of In next to a vacancy of In", "symbol": "Sn_In–v_In", "method": "The defects' values and the gaps are calculated by DFT, and not measured. The main ones are the hybrid HSE06's, with r²SCAN's beside them where those were obtained. The program is the DFT code (and for some runs version 0.2.0), a plane-wave PAW code, at 420 eV, with one mean-value k-point in each supercell. In every functional the cell is held at r²SCAN's lattice, and the host's sites and the distances between them are r²SCAN's. At each charge r²SCAN relaxed many starts in the small cell (sites, bonds made or broken, spins and random moves), and the best of those in the main cell. HSE06 then relaxed the best few at the charges that might be stable, with further starts where a carrier might settle on one atom. In the main cell the lowest states' energies add r²SCAN's change from that k-point to a 2×2×2 mesh. Charged cells have Kumagai and Oba's correction (Phys. Rev. B 89, 195205), by our own code, with the static permittivity. Band edges are the perfect crystal's in the same functional, a hybrid's from a coarse mesh plus r²SCAN's change to a fine one, and they aren't shifted to the measured gap. As a check of the size, r²SCAN's lowest structures were relaxed again in the large cell. There is no spin–orbit coupling, dispersion term or vibrational energy. Each run's spin is collinear and fixed. Open shells with no net spin were tried only on dangling bonds in a covalent crystal, or where some moments had turned over by themselves. Holes on separate anions were mostly tried only with parallel spins, so their net spin is undecided.", "known_error": "Against 60 measured levels of pairs, most of them in Si and none a deep one in an oxide, this method's HSE06 missed by 0.09 eV on average and by at most 0.42, so close levels or spins may be in the wrong order, and 14 of the 60 came out metastable or at or beyond a band's edge. Against 18 measured binding energies HSE06 missed by 0.21 eV on average and by at most 0.74, nearly always binding too strongly. Other functionals' values weren't checked against measurements. Levels in wide-gap oxides and nitrides are probably less sure, since they move with the share of exact exchange. The large cell moved about 95% of r²SCAN's levels and bindings by 0.09 eV or less, though it tends to move a layered host's further. Searching 61 defects again, with three times the random moves, found a lower state in HSE06 for 5 of them, by 0.2 to 0.5 eV, and at 7 of 183 stable charges.", "definitions": "The two parts are nearest neighbours of their kinds of site, and an interstitial lies beside its partner or on an atom beside it. A binding energy is the separate parts' energy less the pair's, so it's positive where they attract. At a fixed charge the parts share it in the cheapest way that their counted states allow, which may leave a hole (h⁺) or an electron (e⁻) to the crystal. At a given Fermi level each has its own stable charge, and electrons come and go at that level. A neutral defect is the lowest of its neutral state and its charged ones with their carriers given to the crystal, at the band's edge or self-trapped. Each charge has the lowest sites, shape and spin that were found for it, so a level may join states on unlike sites. Levels are thermodynamic. Stable charges, structures and unlabelled values are HSE06's. A level at or just beyond an edge is of a localised state, and may lie inside the real gap, above all where HSE06's is too narrow. Another functional's values are for the same charges, from its own valence band, and may lie outside its own gap. They're left out where no such state was obtained in it, or its lowest isn't counted. A state isn't counted if a carrier has over 30% of its weight spread on the far half of the atoms, so shallow, hydrogen-like levels are missing, and such a donor or acceptor shows as charged across the gap. Nor is one in which the host breaks down at an extreme charge, by joining its anions with more holes than the parts bring or by further atoms leaving their sites, though most that have a milder charge's shape do count, as do most pairs with v_O at +2. Such states weren't searched in full. A state's energy is its cell's less the perfect cell's, with its electrons exchanged at the valence band's top and no reservoir for its atoms. Its nearest atoms are in Å from its middle. An atom's moment is the spin in its share of the cell, which can be a neighbour's dangling bond's. A small v is a vacancy.", "notes_with_values_in_HSE06_unless_they_name_another_method": ["Some of these results are doubtful; see the notes after them."], "band_gap_eV": {"HSE06": 0.63, "r2SCAN": 0.29}, "binding_energies": {"at_fixed_charge": [{"reaction": "Sn_In(+1) + v_In(-1) → Sn_In–v_In(0)", "binding_eV": {"HSE06": 0.35}}, {"reaction": "Sn_In(+1) + v_In(-2) → Sn_In–v_In(-1)", "binding_eV": {"HSE06": 0.62, "r2SCAN": 0.61, "r2SCAN_in_the_large_cell": 0.6}}, {"reaction": "Sn_In(+1) + v_In(-2) + e⁻ → Sn_In–v_In(-2)", "binding_eV": {"HSE06": 0.8}}], "by_fermi_level_in_HSE06": [{"fermi_level": "the valence band's top", "reaction": "Sn_In(+1) + v_In(0) + e⁻ → Sn_In–v_In(0)", "binding_eV": {"HSE06": 0.28}}, {"fermi_level": "mid-gap", "reaction": "Sn_In(+1) + v_In(-1) + e⁻ → Sn_In–v_In(-1)", "binding_eV": {"HSE06": 0.48}}, {"fermi_level": "the conduction band's bottom", "reaction": "Sn_In(+1) + v_In(-2) + e⁻ → Sn_In–v_In(-2)", "binding_eV": {"HSE06": 0.8}}], "between_neutral_defects_in_HSE06": {"binding_eV": {"HSE06": 0.91}, "with_their_carriers_in_the_crystal": ["Sn_In(+1)"]}, "further_apart_in_r2SCAN": {"charge": -2, "about": "Some pairings beyond nearest neighbours, on the nearest pair's kinds of site, each relaxed once at its spin, with no search. A negative energy means that it's bound more strongly.", "pairings": [{"sites_apart_Å": 5.87, "energy_above_the_nearest_pair_eV": {"r2SCAN": 0.21}}, {"sites_apart_Å": 5.92, "energy_above_the_nearest_pair_eV": {"r2SCAN": 0.2}}]}}, "stable_charges_in_HSE06": [0, -1, -2], "charge_transition_levels": [{"transition": "(0/-1)", "above_valence_band_eV": {"HSE06": 0.19}, "below_conduction_band_in_HSE06_eV": 0.44}, {"transition": "(-1/-2)", "above_valence_band_eV": {"HSE06": 0.45, "r2SCAN": 0.32, "r2SCAN_in_the_large_cell": 0.33}, "below_conduction_band_in_HSE06_eV": 0.17}], "levels_at_or_just_beyond_an_edge_in_HSE06": [{"transition": "(+1/0)", "above_valence_band_eV": {"HSE06": -0.08}, "below_conduction_band_in_HSE06_eV": 0.71}], "parts_alone": {"Sn_In": {"stable_charges_in_HSE06": [1], "charge_transition_levels": []}, "v_In": {"stable_charges_in_HSE06": [0, -1, -2], "charge_transition_levels": [{"transition": "(0/-1)", "above_valence_band_eV": {"HSE06": 0.07}, "below_conduction_band_in_HSE06_eV": 0.56}, {"transition": "(-1/-2)", "above_valence_band_eV": {"HSE06": 0.46, "r2SCAN": 0.32, "r2SCAN_in_the_large_cell": 0.33}, "below_conduction_band_in_HSE06_eV": 0.17}], "levels_at_or_just_beyond_an_edge_in_HSE06": [{"transition": "(-2/-3)", "above_valence_band_eV": {"HSE06": 0.65, "r2SCAN": 0.5, "r2SCAN_in_the_large_cell": 0.5}, "below_conduction_band_in_HSE06_eV": -0.02}]}}, "states": [{"method": "HSE06, with r²SCAN's change to the finer mesh in its energy", "charge": 1, "stable_for_fermi_levels_eV": null, "net_spin_μB": 1, "structure": "One Sn lies on a 4-fold site of In, with 4 As at 2.62 to 2.64 Å. A 4-fold site of In is empty, 4.02 Å from the Sn. Its largest moments, in μB, are 0.68 on As.", "energy_eV": {"HSE06": 5178.827}, "of_which_Kumagai_Oba_correction_eV": 0.002}, {"method": "HSE06, with r²SCAN's change to the finer mesh in its energy", "charge": 0, "stable_for_fermi_levels_eV": [0.0, 0.19], "net_spin_μB": 2, "structure": "One Sn lies on a 4-fold site of In, with 4 As at 2.62 to 2.64 Å. A 4-fold site of In is empty, 4.00 Å from the Sn. Its largest moments, in μB, are 0.63 on As, 0.30 on As and 0.30 on As.", "energy_eV": {"HSE06": 5178.743}, "of_which_Kumagai_Oba_correction_eV": 0, "nearest_atoms": ["Sn 0.00 2.00 0.04", "As 0.00 -0.25 1.37", "As 1.73 -2.04 -1.52", "As -1.73 -2.04 -1.52", "As 0.00 -4.04 1.57", "As 2.05 2.11 -1.61", "As -2.05 2.11 -1.61", "As 0.00 4.18 1.53"], "next_state_found": {"method": "HSE06, with r²SCAN's change to the finer mesh in its energy", "higher_by_eV": {"HSE06": 0.1}, "net_spin_μB": 0, "structure": "One Sn lies on a 4-fold site of In, with 4 As at 2.61 to 2.63 Å. A 4-fold site of In is empty, 4.05 Å from the Sn."}}, {"method": "HSE06, with r²SCAN's change to the finer mesh in its energy", "charge": -1, "stable_for_fermi_levels_eV": [0.19, 0.45], "net_spin_μB": 1, "structure": "One Sn lies on a 4-fold site of In, with 4 As at 2.61 to 2.64 Å. A 4-fold site of In is empty, 4.03 Å from the Sn. Its largest moments, in μB, are 0.29 on As and 0.27 on As.", "energy_eV": {"HSE06": 5178.931}, "of_which_Kumagai_Oba_correction_eV": 0.143, "nearest_atoms": ["Sn 0.00 -2.01 0.04", "As 0.00 3.75 1.38", "As 0.00 0.24 1.35", "As 1.71 2.04 -1.54", "As -1.72 2.04 -1.54", "As 2.04 -2.11 -1.62", "As -2.04 -2.11 -1.62", "As 0.00 -4.20 1.53"], "next_state_found": {"method": "HSE06, with r²SCAN's change to the finer mesh in its energy", "higher_by_eV": {"HSE06": 0.09}, "net_spin_μB": 1, "structure": "One Sn lies on a 4-fold site of In, with 4 As at 2.62 to 2.65 Å. A 4-fold site of In is empty, 3.99 Å from the Sn. Its largest moments, in μB, are 0.62 on As."}}, {"method": "HSE06, with r²SCAN's change to the finer mesh in its energy", "charge": -2, "stable_for_fermi_levels_eV": [0.45, 0.63], "net_spin_μB": 0, "structure": "One Sn lies on a 4-fold site of In, with 4 As at 2.61 to 2.64 Å. A 4-fold site of In is empty, 4.03 Å from the Sn.", "energy_eV": {"HSE06": 5179.386}, "of_which_Kumagai_Oba_correction_eV": 0.432, "nearest_atoms": ["Sn -2.01 0.00 -0.03", "As 2.03 1.72 1.42", "As 2.03 -1.73 1.45", "As 0.25 0.00 -1.34", "As 3.75 0.01 -1.39", "As -2.10 2.05 1.62", "As -2.10 -2.05 1.62", "As -4.19 0.00 -1.54"]}], "search": {"charges_tried": [-4, -3, -2, -1, 0, 1, 2], "r2SCAN_relaxations_in_the_small_cell": 347, "r2SCAN_relaxations_in_the_main_cell": 66, "HSE06_relaxations": 8}, "host_crystal": {"lattice": "relaxed in r²SCAN", "primitive_cell_Å": ["4.1527 0.0000 0.0000", "0.0000 4.1527 0.0000", "0.0000 0.0000 5.9236"], "atoms_Å": ["In 0.0000 0.0000 0.0000", "Ga 2.0764 2.0764 2.9618", "As 0.0000 2.0764 1.5987", "As 2.0764 0.0000 4.3249"], "static_permittivity_in_r2SCAN_xx_yy_zz": [13.7, 13.7, 13.3], "supercells": {"small": {"atoms": 64, "nearest_image_Å": 11.7}, "main": {"atoms": 216, "nearest_image_Å": 17.6, "matrix": [[3, -3, 0], [3, 3, 0], [0, 0, 3]], "k_point": [0.23, -0.23, -0.25]}, "large": {"atoms": 408, "nearest_image_Å": 24.2}}}, "notes_on_the_results": {"notes_with_values_in_HSE06_unless_they_name_another_method": ["In r²SCAN, at some Fermi levels, the atoms of Sn_In–v_In are lower as another defect of charge +2, which isn't counted. There: One As lies on a 4-fold site of In, with 3 As at 2.49 to 2.54 Å. One Sn lies 0.55 Å from a 4-fold site of In, with 3 As at 2.71 to 2.72 Å. A 4-fold site of As is empty, 2.50 Å from the As and 2.07 Å from the Sn. Those two atoms are 3.58 Å apart.", "In r²SCAN, at some Fermi levels, the atoms of v_In are lower as another defect of charge +1, which isn't counted. There: One As lies on a 4-fold site of In, with 3 As at 2.48 to 2.54 Å. A 4-fold site of As is empty, 2.52 Å from the As. Of the host's other atoms, these have drawn together: In–Ga from 4.17 to 3.00 Å."]}, "run_times": ["search of many r²SCAN relaxations, four at a time, in the small cell, 12 runs (63 to 64 atoms): 1,467 to 2,535 s each on 16 vCPUs (AMD EPYC, Intel Xeon).", "r²SCAN relaxation, in the main cell, 69 runs: 7 to 22 s each on one H100.", "HSE06 band edges, in the primitive cell (4 atoms): 13 s on 32 vCPUs (AMD EPYC).", "r²SCAN band edges, in the primitive cell, 2 runs (4 atoms): 5 to 14 s each on 32 vCPUs (AMD EPYC).", "HSE06 relaxation, in the main cell, 9 runs: 19 to 119 s each on one H100.", "r²SCAN single point, in the main cell on 2×2×2 k-points, 19 runs: 11 to 22 s each on one H100.", "r²SCAN single point, in the main cell, 7 runs: 5 to 9 s each on one H100.", "r²SCAN relaxation, in the large cell, 5 runs: 15 to 57 s each on one H100."]}